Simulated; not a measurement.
{"formula": "TlNbO(P2O7)", "space_group": "P2_1/c", "property": "relaxed structure and formation energy", "method": {"name": "r²SCAN", "program": "our DFT code", "known_error": "On oxides and halides in our tests, it missed measured formation enthalpies by 0.07 eV per atom and volumes by 1% on average. Its competing phases and elements may have used any of our builds. Put on one zero, their energies agreed within 0.13 meV per atom in nine of ten, but about one magnetic run in fifty ended in another state."}, "notes": ["A learned potential took the relaxation's first steps, and DFT finished it. No distortion of lower symmetry was looked for, except any that an order of spins or orbitals brings, so the crystal may be unstable against one.", "The values with spin–orbit coupling rest on a further run, with no atom moved. All the others leave it out. In our tests on six compounds, our DFT code and VASP differed by 0.01 eV per atom on average in the coupling's effect on the formation energy.", "The hull is built from a list of measured and predicted phases of these elements, in the same method. Most of those were relaxed by a learned potential and then loosely by DFT, which in a few left the potential's cell as it was.", "In our tests the cohesive energies of 22 transition metals missed by 0.4 eV per atom on average, and a compound carries its elements' errors in proportion.", "Without spin–orbit coupling, which lowers free atoms of Tl, Pb, Bi and Po, the cohesive energy is too high.", "A label such as P1 counts that element's sites, in the structure's order.", "The formation energy is relative to hcp Tl, bcc Nb, black P (measured enthalpies usually start from red P or else from white P, which lies higher) and O₂ molecules.", "In a wide-gap oxide of Ti, V, Nb, Ta, Mo or W, the gap in r²SCAN is typically 0 to 15% below the measured edge of absorption, by our tests."], "structure": {"cell": {"a": 5.081, "b": 12.828, "c": 12.047, "beta": 111.08}, "sites": [["Tl", "4e", 0.2454, 0.1147, 0.0221], ["Nb", "4e", 0.4061, 0.0736, 0.7029], ["P", "4e", 0.0797, 0.7516, 0.7915], ["P", "4e", 0.191, 0.0865, 0.3867], ["O", "4e", 0.0632, 0.5157, 0.134], ["O", "4e", 0.0759, 0.2002, 0.3401], ["O", "4e", 0.1589, 0.2017, 0.6762], ["O", "4e", 0.2351, 0.6663, 0.3761], ["O", "4e", 0.2557, 0.6651, 0.7649], ["O", "4e", 0.3558, 0.0504, 0.3092], ["O", "4e", 0.3653, 0.1011, 0.5152], ["O", "4e", 0.4551, 0.0541, 0.8517]], "relaxed_in": "r²SCAN", "before_relaxation": {"source": "a calculated one from the Materials Project", "space_group": "P2_1/c", "cell": {"a": 5.138, "b": 13.062, "c": 12.208, "beta": 111.05}, "sites": [["Tl", "4e", 0.2423, 0.118, 0.0233], ["Nb", "4e", 0.4051, 0.0723, 0.7028], ["P", "4e", 0.082, 0.7498, 0.7908], ["P", "4e", 0.189, 0.0874, 0.3864], ["O", "4e", 0.0668, 0.5186, 0.1339], ["O", "4e", 0.078, 0.2005, 0.3391], ["O", "4e", 0.1535, 0.1985, 0.6769], ["O", "4e", 0.2371, 0.6702, 0.3767], ["O", "4e", 0.2574, 0.6656, 0.7614], ["O", "4e", 0.3516, 0.0495, 0.3093], ["O", "4e", 0.3627, 0.1022, 0.514], ["O", "4e", 0.4524, 0.0517, 0.8519]]}}, "values": {"formation_energy_eV_per_atom": -2.398, "energy_above_hull_meV_per_atom": 5, "cohesive_energy_eV_per_atom": 5.57, "band_gap_eV": 3.32, "gap_is_direct": false, "least_direct_gap_eV": 3.57, "density_g_per_cm3": 4.42, "volume_Å3_per_atom": 15.26, "magnetic_order": "none", "formation_energy_with_spin_orbit_eV_per_atom": -2.382, "band_gap_with_spin_orbit_eV": 3.31, "least_direct_gap_with_spin_orbit_eV": 3.57, "dimensions_of_bonding": 3, "is_polar": false, "nearest_neighbours_Å": {"P–O": 1.48, "Nb–O": 1.74, "Tl–O": 2.57}, "neighbours": {"Tl": "3 O (1 at 2.57, 1 at 2.74 and 1 at 2.77 Å) [distorted TlO₃ trigonal pyramid; 3 more O at 3.13 to 3.17 Å]", "Nb": "6 O (1 at 1.74 and 5 at 2.00 to 2.22 Å) [NbO₆ octahedron, uneven bonds, angles 82 to 98°]", "P1 and P2": "4 O at 1.48 to 1.62 Å", "O1, O3, O5, O6 and O7": "1 P at 1.49 to 1.54 Å and 1 Nb at 2.00 to 2.22 Å (P–O–Nb 138 to 166°)", "O2": "2 P at 1.60 and 1.62 Å (133° apart)", "O4": "1 P at 1.48 Å and 1 Tl at 2.57 Å (P–O–Tl 136°)", "O8": "1 Nb at 1.74 Å and 2 Tl at 2.74 and 2.77 Å"}, "shortest_distances_of_other_pairs_Å": {"Tl–Tl": 3.77, "Tl–Nb": 3.96}, "lowest_mixture_of_other_formulas": [{"formula": "NbO(PO4)", "space_group": "P2_1/c", "share_of_atoms": 0.583, "formation_energy_eV_per_atom": -2.694, "structure_is_from": "the Materials Project"}, {"formula": "TlPO3", "space_group": "P-42_1c", "share_of_atoms": 0.417, "formation_energy_eV_per_atom": -1.987, "structure_is_from": "the Materials Project"}], "energy_above_that_mixture_meV_per_atom": 1}, "notes_on_the_results": {"notes": ["Through its 3 O, Tl shares an edge with 1 Tl, and corners with 2 Nb and 1 P. Through its 6 O, Nb shares corners with 2 Tl and 5 P. Through its 4 O, P1 shares corners with 1 Tl, 2 Nb and 1 P (P–O–P 133°). Through its 4 O, P2 shares corners with 3 Nb and 1 P (P–O–P 133°).", "The crystal lies 5 meV per atom above another structure of this formula, one from OQMD in space group C2/m. That structure has a formation energy of −2.403 eV per atom and 15.8 Å³ per atom, and is listed with 12 atoms in its primitive cell. On its own mesh of k-points, that structure's gap is 3.0 eV in r²SCAN.", "The relaxed crystal is itself among the listed phases, one from the Materials Project, and the Materials Project or the COD lists a sample in its space group.", "No moments survive from a start with parallel spins.", "The band gap is indirect, from the zone-boundary point k = (0.5, 0, 0) to Γ. The least direct gap lies at Γ. Here k is in the reciprocal axes of the conventional cell."]}, "run_times": {"relaxation_and_ground_state": ["The learned potential PET-MAD, first guess at the structure, which DFT may not use (48 atoms): 20 s on 4 vCPUs (AMD EPYC).", "Our DFT code, r²SCAN single point (48 atoms, 12 k-points, spin-polarised): 21 s on 16 vCPUs (AMD EPYC).", "Our DFT code, r²SCAN single point (48 atoms, 8 k-points): 23 s on 4 vCPUs (AMD EPYC).", "Our DFT code, r²SCAN relaxation, 3 runs (48 atoms): from 23 s to 32 s (both of those: 12 k-points, 7 steps) on 16 vCPUs (AMD EPYC), summing to 78 s.", "Our DFT code, r²SCAN single point with band energies, 3 runs (48 atoms, 12 k-points): from 20 s (bands at 17 k-points) to 33 s (bands at 60 k-points) on 16 vCPUs (AMD EPYC), summing to 79 s.", "Our DFT code, r²SCAN+SOC single point with band energies (48 atoms, 8 k-points, bands at 10 k-points): 38 s on 16 vCPUs (AMD EPYC).", "Together these used 60 vCPU-minutes."]}}